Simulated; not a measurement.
{"formula": "RbNa2InBr6", "space_group": "R3", "property": "spin–orbit splittings at the band edges", "method": {"name": "r²SCAN with spin–orbit coupling", "program": "dft", "known_error": "In our tests on 11 semiconductors with no atom heavier than tellurium, r²SCAN's split-off energies were typically 5% under the measured ones (in Carrier and Wei, arXiv:cond-mat/0403409), while its gaps are usually too narrow, and its spin splittings have had only one test against measurement (Sakano et al., arXiv:1205.3005)."}, "notes": ["The bands, and so the gap, were made self-consistent with spin–orbit coupling, with no atom moved.", "Coordinates of k are in the reciprocal axes of the conventional cell.", "The remaining notes are on the crystal's structure and ground state.", "The gap of a halide in r²SCAN+rVV10 is typically 25 to 35% too narrow, by our tests."], "values": {"r²SCAN_gap_without_the_coupling_eV": 3.28, "r²SCAN_gap_with_the_coupling_eV": 3.18, "valence_top_at": "near k = (0, 0, 1.12)", "conduction_bottom_at": "Γ", "valence_spin_splitting_meV": 31, "valence_spin_splitting_coefficient_α_eV_Å": 0.14, "conduction_spin_splitting_meV": 0, "conduction_spin_splitting_coefficient_α_eV_Å": "under 0.05"}, "structure": {"cell": {"a": 7.395, "c": 20.256}, "sites": [["Rb", "3a", 0, 0, 0], ["Na", "3a", 0, 0, 0.1945], ["Na", "3a", 0, 0, 0.7149], ["In", "3a", 0, 0, 0.5253], ["Br", "9b", 0.0271, 0.3617, 0.1186], ["Br", "9b", 0.0873, 0.734, 0.2752]], "relaxed_in": "r²SCAN+rVV10", "starting_structure": "a calculated one from the Alexandria database"}, "ground_state": {"method": "r²SCAN+rVV10", "program": "dft", "energy_above_hull_meV_per_atom": 47, "magnetic_order": "none"}, "notes_on_the_results": {"notes": ["Without the coupling, neither edge is a threefold level that lies clear of the other bands, so no split-off energy is given.", "Spins at the valence edge: the band's two branches lie 31 meV apart. The edge lies 0.116 Å⁻¹ from the zone-boundary point k = (0, 0, 1.5), where time reversal makes them meet, and 8.7 meV higher than the band there. Near that point they part by 2αk, with a linear coefficient α of 0.14 eV Å along [0 0 1] and next to nothing across it. The spins keep mostly to one axis, along [0 0 1]. Their component along it makes up 100% of their squared length, with each direction of k weighted by its splitting squared. Rashba's pattern makes up 0% of the spins' squared length, with the same weights.", "Spins at the conduction edge: the band's two branches lie within 1 meV of each other. Near Γ they have no splitting that is linear in k, or one with a coefficient under 0.05 eV Å. The fit gives about 0.025, which is too small to be resolved here."]}, "run_times": {"this_property": ["r²SCAN single point, 2 runs (10 atoms): 12 s (3×3×3 k-mesh) and 24 s (5×5×5 k-mesh) on 4 vCPUs (Intel Xeon).", "r²SCAN single point with band energies, 2 runs (10 atoms, 3×3×3 k-mesh): 25 s (bands at 26 k-points) and 35 s (bands at 51 k-points) on 4 vCPUs (Intel Xeon).", "r²SCAN+SOC single point with band energies (10 atoms, 3×3×3 k-mesh, with a search for the band edges over many further k-points): 24 s on 16 vCPUs (Intel Xeon).", "Together these used 13 vCPU-minutes."]}}